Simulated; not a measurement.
{"subject": "A step of wet etching: the Sb–O bond of Sb(OH)₂–OSb(OH)₂, attacked in water by OH⁻, with 3 further water molecules", "context": "The cluster is a free molecule that stands for one site of the native oxide of a III–V compound of Sb, with no lattice to hold it. The etchant is met in TMAH, KOH and ammonia baths. Clusters and etchants are crossed systematically, so this needn't be a workable etch, and one step's rate isn't a film's etch rate.", "cluster_smiles": "[OH][Sb]([OH])[O:2][Sb:1]([OH])[OH]", "etchant_smiles": "[OH-:3]", "numbered_atoms": "1 is the centre, 2 leaves it, and 3 or an atom like it attacks. Protons on N, O, S and halogens are free to move, so the names are of the starting forms.", "total_charge": -1, "method": {"search": "A learned potential (OrbMol-v2), with a correction for the solvent that we fitted to DFT, searched at random for the complexes, intermediates and saddles, with protons passing directly or by way of the other molecules. It kept only paths on which the named etchant breaks the named bond, though a water may bind the centre too, and which leave the cluster's other bonds whole. So an attack by another of the molecules, on another bond or on a capping group may be faster. Most of that search ran on a quicker network that we taught to copy the potential, which then refined the lowest. All structures are closed shells, so no path by way of radicals, or of the solid's own electrons and holes, was searched.", "structures_and_vibrations": "B3LYP-D4 in PySCF, in a C-PCM continuum of water with SMD's radii (but at least 2 Å for metals), then converged the lowest candidates, followed each saddle downhill to both its ends by relaxations in short steps, and gave the vibrations, by differences of its forces. Its basis is def2-SVP on H to F, and def2-TZVP on heavier atoms without the main groups' f functions, with diffuse functions on N, chalcogens and halogens. Every structure, vibration and energy here is from DFT or beyond. ", "energies": "Final energies are single points by PySCF, in the def2-TZVPD basis with density fitting, in SMD's continuum of water at 25 °C, with SMD18's radii for Br and I and at least 2 Å for each metal. Elements past Kr have def2's scalar-relativistic core potentials, and there is no other relativity, no spin–orbit coupling and no counterpoise correction. The second continuum is C-PCM, with 1.2 times the van der Waals radii (1.32 Å for H, and at least 2.4 Å for metals) and no surface tensions. The values in a vacuum are on the same structures. There most ions with two or more negative charges don't bind their last electrons, which only the basis holds in. CCSD(T) is a composite estimate of its basis limit in a vacuum, with ωB97M-V's solvation energy added: Hartree–Fock in quadruple zeta, MP2's correlation extrapolated from triple and quadruple zeta (both by PySCF), and Psi4's DLPNO-CCSD(T) less its local MP2 in triple zeta, with its normal cut-offs, but for a tight one on pairs and looser ones on triples. The bases are jun-cc-pV(n+d)Z for H, B to F and Al to Cl, cc-pwCVnZ for the d block, and aug-cc-pwCVnZ less its highest diffuse shell for the heavier p block, with core potentials from Cu on. The d block's outer cores and the heavier p block's d shells are correlated, and other cores are frozen. On 14 small reactions of ours, the local approximation was 0.014 eV (0.6% of their mean size) from canonical CCSD(T) on average, and at most 0.04 eV (3%), and bound every complex a little too weakly.", "charges_and_bond_orders": "Charges, Wiberg's bond orders (both in intrinsic atomic orbitals) and frontier levels are ωB97M-V's in SMD. Atoms are numbered by their lines in that point's own structure, and angles are in degrees.", "free_energies": "A free energy adds to each method's energy the zero-point and thermal terms of a rigid rotor and harmonic oscillator, with Grimme's free-rotor entropy for soft modes, at 1 mol/L. Each state is the lowest arrangement that was found for it, with no symmetry number or entropy of conformers, so values are for one bond. Changes of conformer and of hydrogen bonds, the moves of protons away from an intermediate's centre or within the reactants' and products' complexes, and a metal's uptake of water are all taken to be fast.", "barriers_and_rates": "The barrier is the largest rise in free energy along the path, from the separate reactants, their complex, or any intermediate that is reached before that rise's top. B3LYP-D4, with estimated thermal terms, judges which minima off the path are so reached. But where such a minimum seemed deep enough to raise the barrier, and its way in lay within about 30 kJ/mol of that top, ωB97M-V at 25 °C settles it for all methods. Every method's barrier is along the path that is lowest by ωB97M-V, which needn't be its own lowest. Rates are Eyring's, with no tunnelling or recrossing. The continuum is that of pure water at 25 °C at every temperature, which is a rough stand-in for a hot or concentrated bath, and its own entropy is counted in the energy. Bringing molecules together costs a gas's entropy here, so a barrier from the separate reactants probably grows too fast with temperature, by roughly 15 kJ/mol in 100 K, and these rates give no reliable activation energy."}, "known_errors": "These calculations missed their check against measurements, in every method. On 31 measured rates of molecules in water, ωB97M-V's barriers are 13 kJ/mol (17%) off on average, which is over a hundredfold in rate. It orders 49 of 53 clearly different pairs of molecules' rates rightly, but its differences are about as far off as the measured ones are large. Against 19 etch rates of Si, Ge and their compounds, each taken as one site's barrier, it's 27 kJ/mol (30%) off, and orders only 16 of 21 clear pairs rightly, so it doesn't predict selectivities. Its 22 activation energies are 30 kJ/mol (51%) too low on average. No molecule tested an oxidation, fluoride's attack on Si, or any bond of Si or Ge but Si–O, and nothing tested HfO₂, ZrO₂, a low-k film or any III–V compound but AlN. Water's own path also runs in such a bath, so a barrier above water's doesn't mean that this etchant slows the step. In our own tests, three new searches in place of the one, with an earlier and less thorough way of following them up, moved 102 barriers by 4 kJ/mol (6%) on average, 13 of them by over 10, and by at most 26. Converging and vibrating the structures again in a triple-zeta basis on every atom moved 21 smaller cases' barriers by 1.2 kJ/mol (1.4%) on average, and by at most 4. The forces leave out the grid's response. Adding it, on a finer grid, moved 34 structures' free energies by 0.3 kJ/mol on average (0.4% of a typical barrier), and by at most 3.", "separate_reactants": {"about": "The zero of every level is the cluster alone at 1 mol/L, and the etchant together with its waters at 1 mol/L, each in the continuum.", "cluster": {"centre": "Sb5", "centre's_charge": 1.59, "centre's_neighbours": [{"atoms": "Sb5–O4", "group": "O(Sb), which leaves", "length_ang": 2.007, "bond_order": 0.71, "charge": -1.02, "hydrogen_bonds_accepted": 0}, {"atoms": "Sb5–O6", "group": "OH", "length_ang": 2.016, "bond_order": 0.71, "charge": -0.96, "hydrogen_bonds_accepted": 0, "angle_from_the_leaving_atom": 95}, {"atoms": "Sb5–O7", "group": "OH", "length_ang": 2.015, "bond_order": 0.71, "charge": -0.96, "hydrogen_bonds_accepted": 0, "angle_from_the_leaving_atom": 95}], "highest_filled_eV": -9.586, "lowest_empty_eV": 0.542}, "etchant_with_its_waters": {"molecules": "OH⁻ + 3 H₂O", "highest_filled_eV": -9.85}}, "mechanism": "associative: the centre takes a new group, and the bond breaks afterwards", "lowest_path_found": [{"point": "the reactants' complex", "molecules": "Sb₂H₃O₅⁻ + 4 H₂O", "free_energy_at_25_C_kJ_per_mol": {"ωB97M-V": 3.9, "PBE0-D3(BJ)": 0.0, "r²SCAN-D4": -6.6, "LC-ωPBE-D3(BJ)": 4.6, "ωB97M-V in C-PCM": -9.5}, "energy_without_thermal_terms_by_ωB97M-V_kJ_per_mol": -69.4, "centre": "Sb5", "centre's_charge": 1.52, "centre's_neighbours": [{"atoms": "Sb5–O4", "group": "O(Sb), which leaves", "length_ang": 2.009, "bond_order": 0.7, "charge": -1.04, "hydrogen_bonds_accepted": 0}, {"atoms": "Sb5–O6", "group": "O", "length_ang": 1.952, "bond_order": 0.86, "charge": -1.0, "hydrogen_bonds_accepted": 4, "angle_from_the_leaving_atom": 97}, {"atoms": "Sb5–O7", "group": "OH", "length_ang": 2.064, "bond_order": 0.62, "charge": -0.91, "hydrogen_bonds_accepted": 1, "angle_from_the_leaving_atom": 89}]}, {"point": "saddle 1", "what": "Between the two ends of its descents, Sb5–O8 forms and H13 moves from O8 to O3.", "unstable_mode_per_cm": "944i", "that_mode_mostly_changes": ["O8–H13", "O3–H13"], "free_energy_at_25_C_kJ_per_mol": {"ωB97M-V": 25.3, "PBE0-D3(BJ)": 21.5, "r²SCAN-D4": 11.2, "LC-ωPBE-D3(BJ)": 28.3, "ωB97M-V in C-PCM": 5.1}, "energy_without_thermal_terms_by_ωB97M-V_kJ_per_mol": -44.8, "centre": "Sb5", "centre's_charge": 1.55, "centre's_neighbours": [{"atoms": "Sb5–O4", "group": "O(Sb), which leaves", "length_ang": 2.007, "bond_order": 0.71, "charge": -1.03, "hydrogen_bonds_accepted": 0}, {"atoms": "Sb5–O6", "group": "OH", "length_ang": 2.024, "bond_order": 0.68, "charge": -0.91, "hydrogen_bonds_accepted": 1, "angle_from_the_leaving_atom": 98}, {"atoms": "Sb5–O7", "group": "OH", "length_ang": 2.111, "bond_order": 0.55, "charge": -0.94, "hydrogen_bonds_accepted": 1, "angle_from_the_leaving_atom": 89}, {"atoms": "Sb5–O8", "group": "OH", "length_ang": 2.534, "bond_order": 0.22, "charge": -0.85, "hydrogen_bonds_accepted": 2, "angle_from_the_leaving_atom": 83}], "other_changing_bonds": [{"atoms": "O3–H13", "length_ang": 1.206, "bond_order": 0.44}, {"atoms": "O8–H13", "length_ang": 1.22, "bond_order": 0.42}]}, {"point": "intermediate 1", "what": "an adduct", "molecules": "Sb₂H₅O₆⁻ + 3 H₂O", "free_energy_at_25_C_kJ_per_mol": {"ωB97M-V": 9.0, "PBE0-D3(BJ)": 8.4, "r²SCAN-D4": -0.6, "LC-ωPBE-D3(BJ)": 14.4, "ωB97M-V in C-PCM": -14.2}, "energy_without_thermal_terms_by_ωB97M-V_kJ_per_mol": -72.4, "centre": "Sb5", "centre's_charge": 1.53, "centre's_neighbours": [{"atoms": "Sb5–O4", "group": "O(Sb), which leaves", "length_ang": 2.024, "bond_order": 0.67, "charge": -1.03, "hydrogen_bonds_accepted": 0}, {"atoms": "Sb5–O6", "group": "OH", "length_ang": 2.038, "bond_order": 0.65, "charge": -0.91, "hydrogen_bonds_accepted": 1, "angle_from_the_leaving_atom": 97}, {"atoms": "Sb5–O7", "group": "OH", "length_ang": 2.164, "bond_order": 0.49, "charge": -0.95, "hydrogen_bonds_accepted": 1, "angle_from_the_leaving_atom": 87}, {"atoms": "Sb5–O8", "group": "OH", "length_ang": 2.287, "bond_order": 0.38, "charge": -0.92, "hydrogen_bonds_accepted": 2, "angle_from_the_leaving_atom": 86}]}, {"point": "saddle 2", "what": "Between the two ends of its descents, Sb5–O11 forms and Sb5–O4 breaks.", "unstable_mode_per_cm": "53i", "that_mode_mostly_changes": ["O4–Sb5"], "free_energy_at_25_C_kJ_per_mol": {"ωB97M-V": 26.1, "PBE0-D3(BJ)": 22.2, "r²SCAN-D4": 13.6, "LC-ωPBE-D3(BJ)": 27.7, "ωB97M-V in C-PCM": 15.4}, "energy_without_thermal_terms_by_ωB97M-V_kJ_per_mol": -45.1, "centre": "Sb5", "centre's_charge": 1.59, "centre's_neighbours": [{"atoms": "Sb5–O4", "group": "O(Sb), which leaves", "length_ang": 3.531, "bond_order": 0.03, "charge": -1.06, "hydrogen_bonds_accepted": 2}, {"atoms": "Sb5–O6", "group": "OH", "length_ang": 2.001, "bond_order": 0.72, "charge": -0.92, "hydrogen_bonds_accepted": 1, "angle_from_the_leaving_atom": 85}, {"atoms": "Sb5–O7", "group": "OH", "length_ang": 2.02, "bond_order": 0.7, "charge": -0.94, "hydrogen_bonds_accepted": 0, "angle_from_the_leaving_atom": 159}, {"atoms": "Sb5–O8", "group": "OH", "length_ang": 2.024, "bond_order": 0.69, "charge": -0.92, "hydrogen_bonds_accepted": 1, "angle_from_the_leaving_atom": 70}]}, {"point": "the products' complex", "molecules": "SbH₃O₃ + SbH₂O₃⁻ + 3 H₂O", "free_energy_at_25_C_kJ_per_mol": {"ωB97M-V": 15.4, "PBE0-D3(BJ)": 12.7, "r²SCAN-D4": 3.5, "LC-ωPBE-D3(BJ)": 18.4, "ωB97M-V in C-PCM": 2.4}, "energy_without_thermal_terms_by_ωB97M-V_kJ_per_mol": -65.4, "centre": "Sb5", "centre's_charge": 1.54, "centre's_neighbours": [{"atoms": "Sb5–O4", "group": "OH(Sb), which leaves", "length_ang": 3.947, "bond_order": 0, "charge": -0.93, "hydrogen_bonds_accepted": 1}, {"atoms": "Sb5–O6", "group": "OH", "length_ang": 2.076, "bond_order": 0.6, "charge": -0.87, "hydrogen_bonds_accepted": 2}, {"atoms": "Sb5–O7", "group": "O", "length_ang": 1.919, "bond_order": 0.95, "charge": -1.03, "hydrogen_bonds_accepted": 3}, {"atoms": "Sb5–O8", "group": "OH", "length_ang": 2.056, "bond_order": 0.62, "charge": -0.9, "hydrogen_bonds_accepted": 1}]}], "barrier": {"at_25_C_kJ_per_mol": {"ωB97M-V": 26.1, "PBE0-D3(BJ)": 22.2, "r²SCAN-D4": 20.2, "LC-ωPBE-D3(BJ)": 28.3, "ωB97M-V in C-PCM": 29.6}, "range_over_the_methods_kJ_per_mol": 9.4, "that_range_as_percent_of_ωB97M-V's_barrier": 36, "by_ωB97M-V_it_runs": "from the separate reactants to saddle 2", "its_parts_by_ωB97M-V_kJ_per_mol": {"energy_in_a_vacuum": -121.3, "the_continuum": 76.2, "zero_point_energy": 13.3, "thermal_enthalpy": -2.5, "minus_T_times_entropy": 60.5}, "the_same_rise_by_the_structures'_B3LYP-D4_kJ_per_mol": 26.8}, "rates": [{"celsius": 25, "barrier_by_ωB97M-V_kJ_per_mol": 26.1, "log10_of_the_rate_per_second_with_1_mol_per_L_of_etchant": {"ωB97M-V": 8.2, "PBE0-D3(BJ)": 8.9, "r²SCAN-D4": 9.3, "LC-ωPBE-D3(BJ)": 7.8, "ωB97M-V in C-PCM": 7.6}, "log10_of_the_dilute_rate_constant_from_the_separate_reactants_by_ωB97M-V_L_per_mol_s": 8.2}, {"celsius": 80, "barrier_by_ωB97M-V_kJ_per_mol": 37.4, "log10_of_the_rate_per_second_with_1_mol_per_L_of_etchant": {"ωB97M-V": 7.3, "PBE0-D3(BJ)": 7.9, "r²SCAN-D4": 9.2, "LC-ωPBE-D3(BJ)": 6.9, "ωB97M-V in C-PCM": 8.5}}], "another_path": {"mechanism": "associative: the centre takes a new group, and the bond breaks afterwards", "points": ["the reactants' complex", "saddle 1", "intermediate 1", {"point": "saddle 3", "what": "Between the two ends of its descents, H18 moves from O11 to O9 and H21 moves from O9 to O4.", "unstable_mode_per_cm": "855i", "that_mode_mostly_changes": ["O9–H18", "O11–H18"], "free_energy_at_25_C_kJ_per_mol": {"ωB97M-V": 31.7, "PBE0-D3(BJ)": 25.9, "r²SCAN-D4": 16.6, "LC-ωPBE-D3(BJ)": 32.3, "ωB97M-V in C-PCM": 12.9}, "energy_without_thermal_terms_by_ωB97M-V_kJ_per_mol": -29.0, "centre": "Sb5", "centre's_charge": 1.57, "centre's_neighbours": [{"atoms": "Sb5–O4", "group": "OH(Sb), which leaves", "length_ang": 2.527, "bond_order": 0.2, "charge": -0.91, "hydrogen_bonds_accepted": 0}, {"atoms": "Sb5–O6", "group": "OH", "length_ang": 2.037, "bond_order": 0.65, "charge": -0.9, "hydrogen_bonds_accepted": 1, "angle_from_the_leaving_atom": 79}, {"atoms": "Sb5–O7", "group": "OH", "length_ang": 2.066, "bond_order": 0.63, "charge": -0.97, "hydrogen_bonds_accepted": 0, "angle_from_the_leaving_atom": 166}, {"atoms": "Sb5–O8", "group": "OH", "length_ang": 2.02, "bond_order": 0.69, "charge": -0.93, "hydrogen_bonds_accepted": 1, "angle_from_the_leaving_atom": 83}], "other_changing_bonds": [{"atoms": "O4–H21", "length_ang": 1.03, "bond_order": 0.66}, {"atoms": "O9–H18", "length_ang": 1.241, "bond_order": 0.41}, {"atoms": "O9–H21", "length_ang": 1.557, "bond_order": 0.19}, {"atoms": "O11–H18", "length_ang": 1.188, "bond_order": 0.46}], "other_imaginary_modes_counted_as_real_per_cm": ["58i"]}, {"point": "intermediate 2", "what": "an adduct", "molecules": "Sb₂H₅O₆⁻ + 3 H₂O", "free_energy_at_25_C_kJ_per_mol": {"ωB97M-V": 19.2, "PBE0-D3(BJ)": 18.3, "r²SCAN-D4": 8.0, "LC-ωPBE-D3(BJ)": 24.6, "ωB97M-V in C-PCM": 3.2}, "energy_without_thermal_terms_by_ωB97M-V_kJ_per_mol": -57.0, "centre": "Sb5", "centre's_charge": 1.56, "centre's_neighbours": [{"atoms": "Sb5–O4", "group": "OH(Sb), which leaves", "length_ang": 2.574, "bond_order": 0.18, "charge": -0.89, "hydrogen_bonds_accepted": 0}, {"atoms": "Sb5–O6", "group": "OH", "length_ang": 2.029, "bond_order": 0.67, "charge": -0.92, "hydrogen_bonds_accepted": 1, "angle_from_the_leaving_atom": 85}, {"atoms": "Sb5–O7", "group": "OH", "length_ang": 2.054, "bond_order": 0.64, "charge": -0.97, "hydrogen_bonds_accepted": 0, "angle_from_the_leaving_atom": 169}, {"atoms": "Sb5–O8", "group": "OH", "length_ang": 2.021, "bond_order": 0.68, "charge": -0.92, "hydrogen_bonds_accepted": 1, "angle_from_the_leaving_atom": 80}]}, {"point": "saddle 4", "what": "Between the two ends of its descents, Sb5–O4 breaks and H14 moves from O6 to O3.", "unstable_mode_per_cm": "846i", "that_mode_mostly_changes": ["O6–H14", "O3–H14"], "free_energy_at_25_C_kJ_per_mol": {"ωB97M-V": 22.5, "PBE0-D3(BJ)": 17.6, "r²SCAN-D4": 6.1, "LC-ωPBE-D3(BJ)": 24.4, "ωB97M-V in C-PCM": 8.3}, "energy_without_thermal_terms_by_ωB97M-V_kJ_per_mol": -42.0, "centre": "Sb5", "centre's_charge": 1.52, "centre's_neighbours": [{"atoms": "Sb5–O4", "group": "OH(Sb), which leaves", "length_ang": 2.777, "bond_order": 0.11, "charge": -0.9, "hydrogen_bonds_accepted": 0}, {"atoms": "Sb5–O6", "group": "O", "length_ang": 1.966, "bond_order": 0.82, "charge": -1.01, "hydrogen_bonds_accepted": 2, "angle_from_the_leaving_atom": 79}, {"atoms": "Sb5–O7", "group": "OH", "length_ang": 2.055, "bond_order": 0.64, "charge": -0.96, "hydrogen_bonds_accepted": 0, "angle_from_the_leaving_atom": 171}, {"atoms": "Sb5–O8", "group": "OH", "length_ang": 2.047, "bond_order": 0.64, "charge": -0.93, "hydrogen_bonds_accepted": 1, "angle_from_the_leaving_atom": 85}], "other_changing_bonds": [{"atoms": "O3–H14", "length_ang": 1.171, "bond_order": 0.48}, {"atoms": "O6–H14", "length_ang": 1.265, "bond_order": 0.38}]}, "the products' complex"], "barrier_at_25_C_kJ_per_mol": {"ωB97M-V": 31.7, "PBE0-D3(BJ)": 25.9, "r²SCAN-D4": 23.2, "LC-ωPBE-D3(BJ)": 32.3, "ωB97M-V in C-PCM": 27.1}}, "net_reaction": {"about": "That bond's reaction with the neutral reagent, between separate molecules in the continuum with no explicit water, each at 1 mol/L but for water, which is pure. Against eight measured equilibria, ωB97M-V's net reactions are 28 kJ/mol (109%) too favourable for the four in which HF replaces a borate's OH, and 6 (47%) off on average for the rest.", "smiles": "O + [OH][Sb]([OH])[O][Sb]([OH])[OH] >> [OH][Sb]([OH])[OH] + [OH][Sb]([OH])[OH]", "free_energy_at_25_C_kJ_per_mol": {"ωB97M-V": -3.6, "PBE0-D3(BJ)": -2.1, "r²SCAN-D4": -6.8, "LC-ωPBE-D3(BJ)": -0.3, "CCSD(T)": -3.6, "ωB97M-V in C-PCM": 4.5}, "energy_without_thermal_terms_by_ωB97M-V_kJ_per_mol": 27.9}, "other_saddles_or_held_points": {"about": "These are the structures' own B3LYP-D4 energies, with no thermal terms, above the reactants' complex. None is on the paths above.", "list": [{"between": ["intermediate 2", "an adduct"], "is_a_saddle": true, "energy_kJ_per_mol": 34.5, "changing_bonds_ang": ["O–H 1.22", "O–H 1.20"]}, {"between": ["the products' complex", "an adduct"], "is_a_saddle": false, "energy_kJ_per_mol": 36.1, "changing_bonds_ang": ["O–Sb 3.65"]}]}, "starts_in_the_search": 10573, "series": ["M(OH)₂–OM(OH)₂, in which what changes is the element M", "Sb(OH)₂–OSb(OH)₂ with each etchant"], "structures_ang": {"the separate cluster": ["O -0.974 -0.577 1.499", "Sb 0.594 0.703 1.601", "O -0.220 1.801 0.088", "O 1.659 -0.479 0.419", "Sb 1.257 -1.347 -1.345", "O -0.499 -2.141 -0.751", "O 0.483 0.318 -2.175", "H -1.736 -0.275 2.020", "H 0.125 2.710 0.091", "H -0.848 -1.631 0.017", "H 0.157 0.918 -1.462"], "the reactants' complex": ["O -2.918 1.865 1.067", "Sb -2.577 1.421 -0.865", "O -0.589 1.783 -0.822", "O -2.416 -0.550 -0.606", "Sb -0.935 -1.742 0.044", "O 0.282 -0.335 0.633", "O -0.233 -1.881 -1.892", "O 2.009 -1.322 2.429", "O 2.510 0.054 -0.850", "O 0.558 0.501 -3.019", "O -0.756 1.069 2.614", "H -2.179 1.571 1.660", "H -0.165 1.086 -0.244", "H 2.719 -1.728 1.911", "H 0.396 -2.616 -1.977", "H 1.371 -0.965 1.745", "H 1.713 -0.117 -0.278", "H 2.103 0.262 -1.712", "H 0.145 1.090 -2.346", "H 0.282 -0.395 -2.706", "H -0.980 0.447 3.323", "H -0.340 0.502 1.892"], "saddle 1": ["O -0.264 -0.090 -1.966", "Sb -1.576 -1.463 -1.131", "O -0.236 -2.388 -0.038", "O -2.082 -0.102 0.239", "Sb -0.992 1.052 1.465", "O 0.624 1.269 0.266", "O -1.755 2.750 0.469", "O 0.133 -1.151 2.014", "O -1.651 2.333 -2.245", "O 2.398 -2.118 -0.669", "O 2.610 -0.193 1.461", "H 0.248 -0.467 -2.700", "H -0.058 -1.808 1.003", "H 0.451 0.821 -0.598", "H -2.593 3.031 0.871", "H -0.354 -1.567 2.741", "H -1.741 2.530 -1.280", "H -1.161 1.482 -2.253", "H 1.425 -2.253 -0.522", "H 2.627 -1.456 0.016", "H 2.077 0.474 0.965", "H 1.873 -0.688 1.891"], "intermediate 1": ["O -1.167 0.548 -1.863", "Sb -1.858 -1.115 -0.944", "O -1.748 -0.366 0.936", "O -0.084 -2.002 -0.887", "Sb 1.699 -1.365 -0.173", "O 0.975 0.002 1.153", "O 1.355 -2.644 1.539", "O 1.459 0.401 -1.605", "O -1.169 -2.661 2.522", "O 1.296 2.586 -0.102", "O -1.488 2.886 -0.554", "H -0.159 0.528 -1.844", "H -0.803 -0.123 1.114", "H 1.108 0.917 0.826", "H 1.704 -3.526 1.337", "H 1.997 0.246 -2.397", "H -1.530 -1.889 2.037", "H -0.234 -2.710 2.183", "H 1.448 1.877 -0.786", "H 0.348 2.815 -0.215", "H -1.695 3.564 -1.213", "H -1.453 2.031 -1.064"], "saddle 2": ["O 2.061 -0.074 1.387", "Sb 0.393 0.409 2.518", "O -0.749 -1.144 1.838", "O -0.180 1.726 1.238", "Sb -0.007 0.064 -1.873", "O 1.334 -1.123 -0.980", "O -0.181 -1.420 -3.232", "O -1.577 -0.629 -0.798", "O 0.556 -3.289 0.603", "O -2.624 1.627 0.383", "O 1.498 3.149 -0.187", "H 2.646 -0.677 1.876", "H -1.044 -0.976 0.909", "H 1.649 -0.712 -0.127", "H -0.644 -1.108 -4.027", "H -2.098 0.150 -0.475", "H 0.096 -2.668 1.211", "H 0.860 -2.672 -0.099", "H -1.673 1.713 0.742", "H -2.741 2.377 -0.218", "H 1.556 2.703 -1.045", "H 0.869 2.575 0.356"], "the products' complex": ["O -2.080 0.917 -1.642", "Sb -2.682 0.194 0.140", "O -1.731 1.571 1.250", "O -1.279 -1.231 0.301", "Sb 1.897 0.951 -0.552", "O 1.009 1.224 1.304", "O 1.056 -0.747 -0.855", "O 0.410 1.972 -1.538", "O -0.509 -1.029 -3.029", "O 0.156 -1.048 2.666", "O 1.971 -2.529 0.951", "H -1.188 1.355 -1.578", "H -0.746 1.466 1.229", "H 1.444 1.942 1.794", "H -0.404 -0.999 -0.151", "H 0.546 2.933 -1.509", "H -1.222 -0.435 -2.715", "H 0.146 -0.959 -2.281", "H 0.564 -0.215 2.337", "H -0.496 -1.229 1.950", "H 1.451 -2.192 1.708", "H 1.687 -1.911 0.221"], "saddle 3": ["O 0.712 0.237 -2.029", "Sb 1.519 1.841 -1.104", "O 0.087 3.137 -1.632", "O 0.586 1.476 0.647", "Sb -1.752 0.576 0.983", "O -2.051 1.900 -0.537", "O -3.698 -0.082 0.769", "O -1.105 -0.863 -0.279", "O 1.842 -0.212 2.146", "O 2.369 -1.949 -1.408", "O 0.960 -2.104 0.911", "H -0.028 -0.135 -1.479", "H -0.781 2.787 -1.303", "H -2.990 1.933 -0.783", "H -3.879 -0.419 -0.124", "H -0.380 -1.391 0.171", "H 1.455 -0.188 3.033", "H 1.390 -1.216 1.573", "H 1.866 -1.178 -1.753", "H 1.918 -2.119 -0.541", "H 1.123 0.849 1.263", "H 0.836 -2.880 1.474"], "intermediate 2": ["O 0.784 1.450 1.593", "Sb -0.567 1.144 2.912", "O -2.092 1.028 1.525", "O -0.265 -0.907 2.821", "Sb 0.072 -2.220 0.632", "O -1.443 -1.083 -0.094", "O 0.416 -2.900 -1.275", "O 1.489 -0.798 0.401", "O 2.091 -0.204 -2.132", "O -0.659 0.374 -2.285", "O 0.067 2.654 -0.689", "H 0.316 2.210 0.172", "H -2.961 0.999 1.959", "H -1.721 -0.368 0.533", "H 0.495 -2.176 -1.919", "H -0.860 -1.396 3.415", "H 2.574 0.635 -2.135", "H 1.927 -0.409 -1.167", "H -0.964 -0.176 -1.520", "H 0.298 0.162 -2.360", "H 1.235 0.062 0.875", "H -0.234 1.919 -1.262"], "saddle 4": ["O 1.272 1.446 2.089", "Sb -0.588 1.179 2.917", "O -1.572 0.938 1.244", "O -0.174 -0.811 3.003", "Sb 0.421 -2.141 0.639", "O -1.218 -1.191 0.115", "O 0.810 -2.844 -1.252", "O 1.691 -0.577 0.278", "O 1.017 0.677 -2.058", "O -1.429 -0.610 -2.424", "O -0.562 2.611 -0.692", "H 1.391 2.350 1.751", "H -0.940 2.033 0.017", "H -1.389 -0.090 0.714", "H 0.608 -2.173 -1.926", "H 0.395 -1.039 3.757", "H 1.300 0.209 -1.230", "H 0.200 0.197 -2.327", "H -1.374 -0.878 -1.447", "H -1.460 -1.444 -2.913", "H 1.570 0.150 0.939", "H 0.029 2.008 -1.194"]}, "run_times": ["search by a learned potential (OrbMol-v2) plus a model of solvation, 3 runs (11 to 22 atoms): 87 to 731 s each on 16 vCPUs (AMD EPYC, Intel Xeon).", "convergence of saddles, with the descents to their ends, by B3LYP-D4 in C-PCM water, in PySCF, 6 runs (22 atoms): 373 to 895 s each on 8 vCPUs (AMD EPYC).", "relaxation of the lowest candidates by B3LYP-D4 in C-PCM water, in PySCF, 4 runs (22 atoms): 332 to 530 s each on 8 vCPUs (AMD EPYC, Intel Xeon).", "vibrations by B3LYP-D4 in C-PCM water, in PySCF, 9 runs (11 to 22 atoms): 110 to 1,015 s each on 16 vCPUs (AMD EPYC, Intel Xeon).", "def2-TZVPD single points in PySCF, in four functionals in SMD water, and in ωB97M-V also in C-PCM and a vacuum, 14 runs (3 to 22 atoms): 18 to 1,242 s each on 4 vCPUs (AMD EPYC, Intel Xeon).", "relaxation of the lowest candidates by B3LYP-D4 in C-PCM water, in PySCF, 4 runs (3 to 11 atoms): 17 to 185 s each on 4 vCPUs (AMD EPYC).", "vibrations by B3LYP-D4 in C-PCM water, in PySCF, 3 runs (3 to 11 atoms): 7 to 101 s each on 4 vCPUs (AMD EPYC).", "search by a learned potential (OrbMol-v2) plus a model of solvation, 2 runs (3 to 7 atoms): 10 to 86 s each on 4 vCPUs (AMD EPYC)."]}